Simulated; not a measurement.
{"formula": "K2Y4Cu4Se9", "space_group": "C2/m", "property": "effective masses", "method": {"name": "r²SCAN without spin–orbit coupling or phonons, as the bare bands' conductivity masses, averaged over each edge's carriers at 300 K", "program": "The DFT code and BoltzTraP2 26.3.1", "known_error": "In our tests against HSE06 with spin–orbit coupling, r²SCAN's mean masses were 8% off for the electrons of 12 semiconductors and 13% off for the holes of nine, which were mostly too light."}, "notes": ["A carrier's mass is the harmonic mean over directions.", "The distance to the next band is the least at one k-point, among the states within 0.1 eV of the edge.", "Values are capped at 50 mₑ. A heavier mass is only rough, and the interpolation's noise can make it far too light.", "Coordinates of k are in the reciprocal axes of the conventional cell.", "The remaining notes are on the crystal's structure and ground state.", "r²SCAN puts Cu's and Ag's filled d levels too high, so such a compound's gap is typically 0.6 to 1.1 eV too narrow, and can close."], "values": {"electron_mass_mₑ": 0.67, "electron_masses_by_direction_mₑ": {"along b": 0.29, "along a": 1.0, "normal to the ab plane": "over 50"}, "electron_density_of_states_mass_mₑ": 1.2, "effective_density_of_conduction_states_at_300_K_per_cm3": 3.2e+19, "conduction_bottom_at": "zone-boundary point k = (1, 0, 0)", "distance_to_the_next_conduction_band_eV": 0.54, "hole_mass_mₑ": 0.79, "hole_masses_by_direction_mₑ": {"along b": 0.35, "at 8° from c": 1.7, "at 8° from the normal to the bc plane": 3.1}, "hole_density_of_states_mass_mₑ": 1.0, "effective_density_of_valence_states_at_300_K_per_cm3": 2.6e+19, "valence_top_at": "Γ", "distance_to_the_next_valence_band_eV": 0.02}, "structure": {"cell": {"a": 14.247, "b": 4.1, "c": 16.479, "beta": 109.28}, "sites": [["K", "4i", 0.0321, 0, 0.7679], ["Y", "4i", 0.2333, 0, 0.6041], ["Y", "4i", 0.3449, 0, 0.9445], ["Cu", "4i", 0.2405, 0, 0.2285], ["Cu", "4i", 0.4274, 0, 0.5295], ["Se", "2a", 0, 0, 0], ["Se", "4i", 0.1348, 0, 0.4238], ["Se", "4i", 0.3018, 0, 0.105], ["Se", "4i", 0.3548, 0, 0.7777], ["Se", "4i", 0.392, 0, 0.3704]], "relaxed_in": "r²SCAN", "starting_structure": "a calculated one from the Materials Project"}, "ground_state": {"method": "r²SCAN", "program": "dft", "energy_above_hull_meV_per_atom": 6, "magnetic_order": "none"}, "notes_on_the_results": {"notes": ["Electrons, whose edge lies at the zone-boundary point k = (1, 0, 0): 0.29 mₑ along b, 1.04 along a and 60 normal to the ab plane, with a harmonic mean of 0.67. Their density-of-states mass, with all bands and valleys, is 1.17 mₑ. At the edge's own wavevector, the next band lies 0.61 eV higher. Among the states within 0.1 eV of the edge, that vertical distance falls to about 0.54 eV."]}, "run_times": {"this_property": ["r²SCAN single point with band energies, 6 runs (19 atoms, 60 k-points): from 18 s (bands at 39 k-points) to 50 s (bands at 320 k-points) on 16 vCPUs (AMD EPYC), summing to 3.7 min.", "BoltzTraP2, band interpolation and Boltzmann transport (19 atoms, 7 bands, 524 irreducible k-points): 19 s on 4 vCPUs (AMD EPYC).", "Together these used 60 vCPU-minutes."]}}